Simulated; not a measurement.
{"formula": "CdGaIO6", "space_group": "P-31c", "property": "spin–orbit splittings at the band edges", "method": {"name": "r²SCAN with spin–orbit coupling", "program": "dft", "known_error": "In our tests on 11 semiconductors with no atom heavier than tellurium, r²SCAN's split-off energies were typically 5% under the measured ones (in Carrier and Wei, arXiv:cond-mat/0403409), while its gaps are usually too narrow, and its spin splittings have had only one test against measurement (Sakano et al., arXiv:1205.3005)."}, "notes": ["The bands, and so the gap, were made self-consistent with spin–orbit coupling, with no atom moved.", "The crystal has an inversion, which with time reversal keeps every level twofold, so no band's spins are split.", "The remaining notes are on the crystal's structure and ground state.", "The gap of an oxide of Zn, Cd, In or tetravalent Sn in r²SCAN is often half the real one."], "values": {"r²SCAN_gap_without_the_coupling_eV": 2.3, "r²SCAN_gap_with_the_coupling_eV": 2.31, "valence_top_at": "M", "conduction_bottom_at": "Γ", "valence_spin_splitting_meV": 0, "valence_spin_splitting_coefficient_α_eV_Å": 0, "conduction_spin_splitting_meV": 0, "conduction_spin_splitting_coefficient_α_eV_Å": 0}, "structure": {"cell": {"a": 5.098, "c": 9.68}, "sites": [["Cd", "2b", 0, 0, 0], ["Ga", "2c", "1/3", "2/3", 0.25], ["I", "2d", "2/3", "1/3", 0.25], ["O", "12i", 0.0137, 0.3756, 0.6408]], "relaxed_in": "r²SCAN", "starting_structure": "a calculated one from the Alexandria database"}, "ground_state": {"method": "r²SCAN", "program": "dft", "energy_above_hull_meV_per_atom": 0, "magnetic_order": "none"}, "notes_on_the_results": {"notes": ["Without the coupling, neither edge is a threefold level that lies clear of the other bands, so no split-off energy is given."]}, "run_times": {"this_property": ["r²SCAN+SOC single point with band energies (18 atoms, 48 k-points, with a search for the band edges over many further k-points): 15 s on 16 vCPUs (Intel Xeon)."]}}